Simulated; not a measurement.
{"formula": "BaEuFe2O5", "space_group": "P4/mmm", "property": "Mössbauer parameters", "of": {"nucleus": "151Eu"}, "method": {"name": "r²SCAN", "program": "dft", "known_error": "In our tests its isomer shifts missed 26 measured ones by 1.3 mm/s on average, of a range of 14."}, "notes": ["The parameters are for atoms at rest. Velocities are for the γ ray of 21.54 keV. They are calculated without the U, on the structure and in the magnetic order that r²SCAN+U gave. The coupling is eQVzz, for the ground level's tabulated quadrupole moment Q of +903 mb (Stone, IAEA, INDC(NDS)-0833, 2021).", "The isomer shift is against EuF₃, from the density at the nucleus by a straight line that is fitted to the measured shifts of 26 sites. It spreads the shifts of Eu(II) about half as widely again as they are measured. For Eu(III) it has held only in oxides and a fluoride. Beside Cl and Br, r²SCAN left that ion partly divalent, and its shift 4 mm/s too low. We haven't compared this nucleus's calculated couplings with measured ones.", "Spin–orbit coupling is left out, which can move the gradients at and beside Eu. In our tests it moved some heavy elements' by next to nothing, and Bi's in Bi₂Se₃ by over half.", "The gradients are those of the magnetic state, whose order, uneven filling of the orbitals or slight distortion can give a site a gradient or an asymmetry that the structure's symmetry forbids.", "In a metal, Eu that is really trivalent or of intermediate valence can come out too nearly divalent, with a shift that is several mm/s too low.", "The remaining notes are on the crystal's structure and ground state.", "r²SCAN can make the volume of a compound of divalent Eu 5% too small. It also binds trivalent Eu too weakly, by about 0.6 eV for each Eu atom beyond its usual error, in our test against measurement.", "r²SCAN+U can choose the wrong magnetic order, or give one to a crystal that really has none."], "caution": "The crystal's structure or ground state is in some doubt; see the notes after the results.", "structure": {"cell": {"a": 3.954, "c": 7.569}, "sites": [["Ba", "1a", 0, 0, 0], ["Eu", "1b", 0, 0, 0.5], ["Fe", "2h", 0.5, 0.5, 0.2594], ["O", "1c", 0.5, 0.5, 0], ["O", "4i", 0, 0.5, 0.2984]], "relaxed_in": "r²SCAN+U (U = 2.5 eV on Fe)", "starting_structure": "a calculated one from the Materials Project"}, "values": {"sites": {"Eu": {"isomer_shift_mm_per_s": -5.1, "quadrupole_coupling_mm_per_s": null}}}, "ground_state": {"method": "r²SCAN+U", "program": "dft", "energy_above_hull_meV_per_atom": 0, "magnetic_order": "antiferromagnetic"}, "notes_on_the_results": {"notes": ["At Eu the calculation gives a quadrupole coupling eQVzz of −7.97 mm/s, from Vzz = −6.34 along c and η = 0.38, with Vzz in 10²¹ V/m².", "No quadrupole coupling is given as a value, since the f shell isn't half full, and this calculation can't be relied on for which of its orbitals are filled.", "No hyperfine field is given, since in our tests at Eu and Gd its contact part was 3 to 8 times the whole measured field.", "The remaining notes are on the crystal's structure and ground state.", "The lowest calculated mixture of competing phases rests on the fitted energy of Fe, with which that metal's compounds are usually off by 0.1 eV for each of its atoms, and seldom by over 0.3. Alloys and other metal-rich compounds of Fe are left out in r²SCAN+U, and one of them might lower the mixture.", "Its Eu has a moment of about 6 μB, which marks it as trivalent, or nearly so. The real trivalent ion has no moment in its ground state, since its orbital moment, which is left out here, cancels its spin. r²SCAN+U also puts its one empty majority-spin 4f level at or just above the Fermi level, which closes any real gap or makes it far too narrow.", "The electrons with a U may settle in several states, and this is the lowest that a search found in this cell.", "r²SCAN puts europium's filled 4f states too high, which often closes a gap. In that functional the crystal's electrons nearly fill whole bands, so the real one may well be a semiconductor."]}, "run_times": {"this_property": ["r²SCAN single point (18 atoms, 36 k-points, spin-polarised): 74 s on 4 vCPUs (AMD EPYC).", "r²SCAN single point (18 atoms, 392 k-points, spin-polarised): 82 s on 16 vCPUs (AMD EPYC).", "r²SCAN single point with electric field gradients, 2 runs (18 atoms, spin-polarised): 2.0 min (392 k-points) and 3.9 min (864 k-points) on 16 vCPUs (AMD EPYC).", "Together these used 2.0 vCPU-hours."]}}